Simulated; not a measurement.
{"formula": "ZrNiSn", "space_group": "F-43m", "property": "point defect", "of": {"defect": "Sb on Sn's site"}, "method": {"name": "HSE06 supercell at one k-point, with the atoms held where r²SCAN left them after a search in PBEsol, and corrected for its size", "program": "VASP 6.6.1, with our DFT code for the band gap and the permittivities, and pydefect 0.10.1 for the correction"}, "notes": ["Charges from +1 to −1 were calculated, in a supercell of 48 atoms whose images lie 10.6 Å apart. There, at one mean-value k-point, away from Γ, VASP relaxed ten defect structures with PBEsol, and then, with r²SCAN, the best at each charge that the defect held. A relaxation stops, often at its first step in the second functional, once it is predicted to gain under 4 meV more in the first or 8 meV in the second, and that gain is counted. One that runs out of steps may have up to 50 meV left. The size correction (after Kumagai and Oba) uses a static permittivity of 25.", "Only the nearest neighbours are listed, so longer bonds may be left out.", "A shallow level's depth isn't the hybrid's own, since the model takes its mass and permittivity from the study in r²SCAN.", "The remaining notes are on the crystal's structure and ground state.", "In an intermetallic compound, boride, carbide or silicide of a transition metal, the gap in r²SCAN can be too wide as well as too narrow."], "caution": "Some of these results are doubtful; see the notes after them.", "structure": {"cell": {"a": 6.114}, "sites": [["Zr", "4a", 0, 0, 0], ["Ni", "4c", 0.25, 0.25, 0.25], ["Sn", "4b", 0.5, 0.5, 0.5]], "relaxed_in": "r²SCAN", "starting_structure": "a calculated one from the Materials Project"}, "values": {"host_band_gap_eV": 0.58, "stable_charges": [1, 0], "further_charges_may_be_stable": true, "transition_levels": [{"charges": "+1/0", "above_valence_band_eV": 0.57, "below_conduction_band_eV": 0.01, "kind": "shallow donor"}]}, "ground_state": {"method": "r²SCAN", "program": "our DFT code", "energy_above_hull_meV_per_atom": 0, "magnetic_order": "none"}, "notes_on_the_results": {"notes": ["VASP then ran HSE06 on two of the defect's structures and on the perfect cell, with the atoms held. Those are the states that were stable in r²SCAN or might become so, and the hybrid hasn't tested any other charge. The valence-band top is the perfect cell's highest level, moved by r²SCAN's step from its k-point to the true top, and the gap of 0.6 eV is HSE06's by our DFT code. These values leave out spin–orbit coupling, which hardly changes the ground state's gap.", "As the Fermi level rises through the gap, the defect's charge goes from +1 to 0. (+1/0) is shallow: no deeper state of its electron was found, and a hydrogen-like model with a calculated band mass of 0.59 free-electron masses binds it by roughly 0.013 eV. No negative state was found to be stable in the gap.", "Counting from the valence-band top, the study from r²SCAN's energies, in the same gap, has (+1/0) shallow, about 0.013 eV from the conduction-band bottom by a hydrogen-like model.", "At a charge of +1, it has 4 Ni at 2.62 Å and 6 Zr at 3.07 Å, where Sn had 4 Ni at 2.65 Å and 6 Zr at 3.06 Å.", "In HSE06 some of the charge is in a band at a charge of 0, so that state is left out.", "This method can miss carriers that trap themselves on low-spin Co in its oxides, so it may miss one on Ni here, and a shallow level may in truth be deep. At a charge of −1 the extra electrons spread widely from each of the search's usual starting structures that settled in PBEsol, whose conduction band lies too low. So four distorted starting structures were relaxed again at a k-point where that band lies 0.55 eV higher. None gave a settled structure with those electrons localised in the gap. A DX centre isn't ruled out.", "These further numbers aren't settled. A state at a charge of 0 isn't counted, since some of the charge is in a band. If it is counted, then by HSE06's own states, at +1 and 0, (+1/0) lies 0.08 eV below the conduction-band bottom. The energy of so spread an electron depends on the cell. At its one k-point, the perfect crystal's lowest empty level lies 0.19 eV above the conduction-band bottom, and the electron gains up to 0.14 eV by exchange with itself.", "The remaining notes are on the crystal's structure and ground state.", "Learned potentials relaxed some other structures of this formula and put them higher, and DFT didn't calculate them, so one may still be lower."], "on_the_method": {"known_error": "Twenty donors' levels were 0.13 eV from measured ones on average, but the eight deeper than 0.1 eV were 0.3 off and the worst 1.2."}}, "run_times": {"this_property": ["Our DFT code, r²SCAN single point (3 atoms, 6×6×6 k-mesh): 6 s on 4 vCPUs (Intel Xeon Platinum 8259CL).", "Our DFT code, HSE06 single point with band energies (3 atoms, 7×7×7 k-mesh, bands at 2 k-points): 11 s on 16 vCPUs (AMD EPYC).", "Our DFT code, r²SCAN single point with band energies (3 atoms, 7×7×7 k-mesh, bands at 4 k-points): 3 s on 4 vCPUs (AMD EPYC 9R45).", "Our DFT code, r²SCAN DFPT Γ-point phonons, permittivity and Born charges with their ground state (3 atoms, 7×7×7 k-mesh, further k-points of its own for the field's response): 17 s on 4 vCPUs (Intel Xeon Platinum 8488C).", "pydefect, finite-size charge corrections, 10 runs: 2 to 3 s each on 4 vCPUs (Intel Xeon), summing to 21 s.", "Its runs, timed or not, include those on the perfect crystal, and the semilocal search for the defect's structures."]}}